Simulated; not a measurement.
{"formula": "PdSbO4", "space_group": "Pnc2", "property": "orbital make-up of the electronic states", "method": {"name": "r²SCAN, with Löwdin's projections of the states", "program": "our DFT code", "known_error": "In our tests on 61 crystals, our DFT code and VASP agreed within 0.05 eV on a centre and 1 point on a share nine times in ten, but another choice of orbitals often changes a share by 10 to 60% of itself, and typically moves a centre by 0.1 eV, or by 0.3 for an early metal's d and 0.7 for a metal's p."}, "notes": ["Our DFT code projects the states on free atoms' orbitals, made orthogonal by Löwdin's method, and our own script averages over energy, so counts and shares are approximate.", "A shell's centre is the mean energy of the middle 80% of its filled states, over all its element's atoms, and its marks are the means around their 10% and 90% points. Its count includes its share of the bonds, so a formally empty shell has one too.", "What a shell has below the lowest energy that is counted, as in the 2s bands of N, O and F, is left out, so its count can be short.", "Energies are from the Fermi level, and states are counted down to −12 eV, or −17 for Sb 5s. A shell may have gaps between its marks, so its centre is a mean and needn't be a level. Weight in a distant band can pull a mark far out, and the centre too.", "Densities of states are of both spins, and are converged to about 5%, except beside narrow peaks and in dips. Those at the Fermi level are averaged over about 0.1 eV, so beside a steep edge they take in its tail.", "The rest of the states lies in shells that aren't named, such as most elements' outer s, or in no orbital, as between the atoms. Most metals' empty p shells aren't projected on, so their neighbours' counts and shares take in part of that weight.", "These states are calculated without spin–orbit coupling, which would split Sb 5p.", "The remaining notes are on the crystal's structure and ground state.", "Without a U, r²SCAN can turn an insulating oxide or halide with moments into a metal.", "r²SCAN can give a metal moments that are too large, or that the real one lacks, and can choose the wrong order."], "structure": {"cell": {"a": 5.305, "b": 4.599, "c": 5.607}, "sites": [["Pd", "2a", 0, 0, 0], ["Sb", "2b", 0.5, 0, 0.3045], ["O", "4c", 0.1816, 0.227, 0.257], ["O", "4c", 0.3466, 0.7415, 0.5426]], "relaxed_in": "r²SCAN", "starting_structure": "a calculated one from the Alexandria database"}, "values": {"filled_shells": {"Pd 4d": {"electrons_per_atom": 8.1, "centre_eV": -3.59, "lower_mark_eV": -6.7, "upper_mark_eV": -1.1}, "Sb 5s": {"electrons_per_atom": 0.7, "centre_eV": -9.72, "lower_mark_eV": -11.2, "upper_mark_eV": -5.2}, "Sb 5p": {"electrons_per_atom": 1.1, "centre_eV": -6.5, "lower_mark_eV": -8.4, "upper_mark_eV": -3.3}, "O 2p": {"electrons_per_atom": 5.0, "centre_eV": -4.37, "lower_mark_eV": -7.6, "upper_mark_eV": -1.7}}, "states_at_the_fermi_level_per_eV_per_atom": 0.23, "mean_states_per_eV_per_atom_in_ranges_from_the_fermi_level": {"−1.5 to 0 eV": 0.32, "−0.3 to 0 eV": 0.26, "0 to 0.3 eV": 0.11, "0 to 1.5 eV": 0.26}, "shares_at_the_fermi_level_percent": {"Pd 4d": 47, "O 2p": 42, "Sb 5p": 2, "Sb 5s": 1, "the rest": 8}, "states_at_the_fermi_level_per_eV_per_atom_of_its_element": {"Pd 4d": 0.66, "Sb 5s": 0.012, "Sb 5p": 0.029, "O 2p": 0.15}}, "ground_state": {"method": "r²SCAN", "program": "our DFT code", "energy_above_hull_meV_per_atom": 23, "magnetic_order": "antiferromagnetic"}, "notes_on_the_results": {"notes": ["Within 1.5 eV of the Fermi level the density of states, per eV and atom and averaged over about 0.1 eV, is highest (0.64) at −1.25 eV. Within 1.5 eV of the Fermi level it is lowest (0.010) at −0.70 eV.", "The remaining notes are on the crystal's structure and ground state.", "The crystal lies 23 meV per atom above another structure of this formula, one from OQMD in space group I4_1md."]}, "run_times": {"this_property": ["Our DFT code, r²SCAN single point with density of states (24 atoms, 224 k-points, 1,176-point k-mesh for the density of states, spin-polarised): 1.9 min on 16 vCPUs (AMD EPYC)."]}}